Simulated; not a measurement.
{"material": "amorphous Zr₆₇Ti₂₁Hf₁₂ oxide", "nominal_atomic_percent": {"Hf": 4.0, "O": 66.67, "Ti": 7.0, "Zr": 22.33}, "how_its_cells_were_made": "The learned potential PET-MAD-S 1.6 cooled 6 melts of about 100 atoms (starting temperature 3400 to 3900 K) at 75 to 240 K/ps, with its pressure corrected to DFT's, to 45% of their starting temperature, and then to 300 K in a few ps. VASP, in r²SCAN+rVV10 without spin, then relaxed each glass's atoms and volume at 0 K. Springs kept the hot anions from pairing. So fast a quench leaves more disorder than a real glass has, and the composition may really crystallise or unmix.", "cell": "Number 1 of 6. One cell's values scatter about the glass's.", "atoms_in_the_cell": {"Hf": 4, "O": 66, "Ti": 7, "Zr": 22}, "structure": {"method": "A learned potential's quench, last relaxed in r²SCAN+rVV10 by our DFT code.", "cubic_cell_side_angstrom": 10.68, "positions_angstrom": {"Hf": [[1.86, 8.88, 0.22], [7.41, 10.46, 10.5], [5.13, 9.57, 2.08], [10.28, 6.76, 3.29]], "O": [[8.49, 7.06, 9.28], [7.14, 3.94, 8.63], [10.02, 4.64, 3.48], [2.33, 8.59, 6.06], [9.17, 8.69, 3.42], [1.35, 3.16, 9.33], [5.68, 9.39, 0.07], [4.88, 5.34, 9.04], [8.71, 8.94, 0.56], [6.08, 7.8, 2.65], [4.14, 4.99, 6.42], [9.2, 1.18, 6.63], [9.57, 0.7, 3.45], [8.22, 8.82, 6.05], [6.87, 0.1, 1.81], [4.59, 0.31, 8.76], [6.95, 10.17, 4.41], [6.37, 2.5, 4.22], [6.38, 8.05, 8.29], [7.26, 3.48, 0.89], [4.82, 2.51, 1.21], [2.56, 0.46, 6.61], [0.14, 4.88, 8.07], [2.15, 2.94, 6.96], [6.69, 1.6, 9.85], [4.13, 2.94, 8.9], [3.53, 6.64, 1.73], [0.83, 5.72, 1.81], [2.42, 1.31, 10.64], [0.83, 8.77, 2.18], [9.46, 2.57, 8.94], [6.35, 1.6, 6.64], [4.14, 7.44, 7.46], [7.93, 6.47, 7.1], [5.74, 7.23, 5.39], [0.76, 1.08, 1.82], [0.5, 2.37, 5.14], [4.79, 0.71, 3.03], [2.09, 3.18, 2.84], [0.55, 7.3, 10.46], [9.47, 5.17, 10.33], [8.87, 6.47, 1.71], [9.06, 0.88, 0.55], [8.52, 2.92, 3.02], [1.26, 7.11, 4.19], [2.23, 0.55, 3.84], [3.23, 9.94, 1.43], [3.9, 8.87, 3.94], [8.62, 6.37, 4.52], [6.54, 5.0, 3.31], [0.3, 9.88, 5.38], [2.79, 4.53, 0.59], [4.0, 2.29, 5.13], [2.42, 9.55, 8.92], [0.39, 10.13, 10.63], [7.88, 10.28, 8.54], [3.99, 5.1, 3.51], [4.93, 9.78, 6.45], [3.65, 7.86, 10.25], [10.1, 8.71, 7.94], [5.48, 5.4, 0.72], [10.55, 3.3, 1.0], [0.73, 0.9, 8.31], [9.07, 3.84, 6.47], [6.59, 4.66, 5.93], [2.38, 5.82, 9.23]], "Ti": [[4.18, 8.32, 5.8], [8.27, 8.4, 7.85], [5.31, 6.06, 2.42], [3.82, 6.09, 10.53], [2.27, 1.67, 5.34], [2.43, 5.04, 2.3], [9.41, 7.28, 0.09]], "Zr": [[0.84, 4.89, 10.24], [5.47, 0.66, 5.18], [0.2, 1.54, 10.37], [4.67, 9.04, 8.83], [5.86, 6.22, 7.26], [3.1, 4.42, 7.99], [9.08, 10.52, 5.18], [0.01, 2.47, 3.13], [2.92, 1.28, 8.65], [5.74, 3.54, 10.14], [9.92, 10.12, 1.85], [1.84, 9.07, 4.08], [3.0, 1.4, 1.9], [8.21, 4.34, 4.71], [8.82, 5.1, 8.29], [0.07, 2.79, 7.33], [7.39, 7.99, 4.34], [1.05, 9.64, 7.36], [8.9, 4.4, 1.51], [5.05, 4.03, 4.84], [7.71, 1.75, 8.05], [6.56, 2.03, 2.26]]}}, "density": {"method": "The volume that VASP's r²SCAN+rVV10 gave after the learned potential's quench.", "known_error": "It was 4% from the measured density (root mean square) in 45 oxide glasses and dense films.", "g_per_cm3": 5.6}, "thermal_conductivity": {"method": "Calculated by the harmonic theory of Allen and Feldman, in r²SCAN+rVV10 without spin, by our plane-wave PAW DFT code. That relaxed the cell's atoms again at its volume, to 0.003 eV/Å, and found its force constants by perturbation theory, at 500 eV and Γ. They were interpolated to 4×4×4 wavevectors, with the long-ranged forces of the Born charges. A mode's diffusivity sums its couplings to the others by the heat flux, and we gave that sum's delta function a Gaussian's standard deviation of 1.2 meV, which is four spacings of the lower half of the modes. The modes have Bose–Einstein statistics, and the structure is frozen at every temperature. Anharmonicity, the long free paths of sound waves, any electrons' heat and a film's interfaces are left out.", "known_error": "It usually reads low, and it failed its check on films. For about 55 bulk oxide glasses at room temperature, it gave a median 0.8 of the measured value, and 0.65 to 1.1 for eight in ten. About a quarter of those were measured as diffusivities, which we multiplied by our own heat capacities. For 19 oxide and nitride films the median was 0.8 too, but that range was 0.5 to 1.6, and it predicted the changes between one laboratory's films no better than assuming none. In–Zn and In–Ga–Zn oxides read 0.45 to 0.75, and no oxide of Hf or Zr could be checked. Other temperatures are nearly unchecked, and the cold values can be much lower still, as Si₃N₄'s was at 100 K.", "at_300_k_w_per_m_k": 1.0, "along_x_y_and_z_at_300_k_w_per_m_k": [1.05, 0.942, 1.01], "by_temperature_w_per_m_k": {"100 K": 0.449, "150 K": 0.659, "200 K": 0.813, "250 K": 0.923, "300 K": 1.0, "400 K": 1.1, "500 K": 1.15, "600 K": 1.19}}, "dielectric_response": {"method": "Perturbation theory in r²SCAN+rVV10 by our DFT code, on a shifted 2×2×2 mesh, with the ions' part from the harmonic modes at Γ. One soft mode can dominate that part in a cell.", "known_error": "These weren't themselves checked against measurements. In 356 oxide cells both constants were a median 2% above those of a method in VASP, whose static constant erred by about 25% against measured oxides. That one was 1.6 to 1.8 times too high for five of nine films with much La or Zr, and only 0.4 to 0.6 of the four highest measured constants, those of Nb₂O₅, SrTa₂O₆, LaLuO₃ and a bismuth borate.", "electronic_dielectric_constant": 4.79, "static_dielectric_constant": 22.3, "mean_born_charges_e": {"Hf": 5.17, "O": -2.56, "Ti": 4.73, "Zr": 5.24}}, "notes_on_the_results": {"remarks": ["1 of the 6 melts showed Bragg peaks at first, and ended amorphous only when cooled again, faster."]}, "run_times": ["r²SCAN+rVV10 relaxation, perturbation theory with a field and Allen–Feldman sums in our DFT code (99 atoms): 534 s on 16 vCPUs (AMD EPYC)."]}